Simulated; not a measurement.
{"step": "Ru(acac)2(CO)2* → Ru(CH3C(O)CC(CH3)O)(acac)(CO)2* + H*", "covered_by": "Ru*, 36 in the cell, or 22.3 a nm²", "abbreviations": {"acac": "acetylacetonate, C5H7O2"}, "face": "RuAl(100)", "about": "Part of a network of reactions for the thermal atomic layer deposition of RuAl on itself. The slab was cut from the crystal at rev-vdW-DF2's lattice (a = 2.993 Å), and is 8.8 Å thick, with its lowest 57% of atoms held and Al outermost. In rev-vdW-DF2 it had the lowest surface energy of 8 endings of 5 low-index faces that aren't polar, each in its smallest cell, at chemical potentials midway between those of the film's equilibria with its two neighbouring solids. In rev-vdW-DF2's tests of this slab with Cl, CO and an adatom, a finer k-mesh than the energies' moved an energy of adsorption by up to 0.02 eV (0.9%), a wider cell (where the site was the same) by 0.02 eV (0.9%), and more held layers by 0.02 eV (1.2%), where the percentages are of those energies' mean size.", "method": "Plane-wave PAW DFT in our DFT code. rev-vdW-DF2 made the structures and vibrations, from starts that learned potentials proposed, and r²SCAN+rVV10, optB88-vdW and RPBE are single points on those structures. optB88-vdW is close kin to rev-vdW-DF2, so their agreement shows little. RPBE has no dispersion, so it binds large fragments too weakly, to the slab and to each other. A star marks what is adsorbed. Energies are electronic, with no zero-point energy unless they say so. PET-MAD ran with D3 dispersion. The slab is Al72Ru54, with its lowest 72 atoms held, in a cell of 1.61 nm² by 30 Å, with a dipole correction. Its k-mesh is 2×2 shifted for structures and 3×3 for energies, which are extrapolated from a Gaussian smearing of 0.2 eV. Each energy had a search for lower electronic states. rev-vdW-DF2's also tested for a magnet, and the other methods have spin only where it found one. In a bond or a structure the slab's atoms are marked (s) and the layer's (l), and z is from the slab's highest atom under the layer alone. Atoms count as bonded within 1.22 times the sum of their covalent radii plus 0.1 Å, and hollows of different stacking aren't told apart. Wavenumbers are with the slab held still, so by the reduced mass the stretch of a bond to one of its atoms is too low, by up to about half where that atom is much the lighter. The layer is held still too, so the stretch of a heavy atom's bond to one of its light atoms can be several times too low. The layer serves as the surface. Its atoms stay near their places in the lowest arrangement found in which all touch the slab, and none of the slab's moves by over about 1.8 Å. Each energy is taken against that layer alone. Whatever the equation names is added to the whole layer. Whether such a layer would form, or last at a process's temperature, isn't tested here. Each reactant and product is at its lowest found, in a cell of its own with the whole layer.", "the_layer_alone_in_rev-vdW-DF2": {"copies_by_their_bonds": {"Ru to 4 Al and 1 Ru": 18, "Ru to 1 Al": 10, "no bond to the slab": 8}, "contacts_of_bonding_length_between_copies": {"Ru–Ru": 124}}, "search": "The learned potential PET-MAD began 18 scans and 40 guesses with the bonds half made, and refined the lowest. DFT tried 3 of its lowest paths, and a lower one may exist. Moves between sites are taken to be faster than the step.", "known_errors": ["Against 15 barriers of small molecules on Ru, Rh, Ir and NiAl, derived from measurements (three are those of functionals that match molecular beams, one of them RPBE), the mean absolute error was 0.41 eV (46% of the mean size) in rev-vdW-DF2, 0.50 (55%) in r²SCAN+rVV10, 0.35 (39%) in optB88-vdW and 0.16 (18%) in RPBE. On average rev-vdW-DF2 put the 7 from the gas 0.56 eV (77%) too low, the 5 splittings on the surface 0.29 eV (31%) too low and the 3 recombinations 0.28 eV (22%) too high. In rev-vdW-DF2, 29 differences between them of over 0.2 eV (0.87 on average) were 58% off, and 86% had the right sign. So rev-vdW-DF2 missed our pass mark (0.2 eV and 25%, with differences under 50% off and 85% right in sign). RPBE met it. Trends between faces are barely tested. No measured case had a halogen, a precursor or a large ligand, or was on Mo or a silicide.", "In all 26 whole reactions that were checked against tabulated enthalpies (of metal halides, carbonyls and RuO₄), all four methods put the way from the gaseous precursor to the film too far uphill, by a mean 1.6 to 1.9 eV a molecule (47% to 57% of the mean size). Their spread doesn't show this error, and how it's shared among the steps is unknown.", "That check is of clean faces. Among spectators only two values were checked, water's binding among O on Ru and CO's barrier to burning among O on Rh (with 0.44 of a layer, against the measured 0.5), and the mean absolute error was 0.18 eV (20% of the mean size) in rev-vdW-DF2, 0.33 (37%) in r²SCAN+rVV10, 0.18 (21%) in optB88-vdW and 0.27 (30%) in RPBE. These are too few for a pass.", "A lower arrangement may exist. A fragment that is no step's reactant has seldom had such a start.", "Of 161 random states and tops on covered faces, a search twice as long from another seed found one lower by over 0.1 eV for 29 (18%), by 1.12 eV at most, and only a higher one for 25. It found one for 1 of the 2 that had none.", "In 14 random cases with no spin in the narrower cells, VASP's r²SCAN+rVV10 gave the saddles' heights over their two ends within 0.008 eV of this program's on average (1.0% of their mean size), and 0.04 eV at worst."], "outcome": "The top is a saddle that was converged on DFT's forces, with a negative curvature along its mode. DFT relaxations from its two sides gave the structures before and after it. Those could stop at 0.05 eV/Å, so either may be a shelf and no true minimum.", "top_above_the_reactants_eV": {"covered": {"rev-vdW-DF2": 0.83, "r²SCAN+rVV10": 0.88, "optB88-vdW": 0.88, "RPBE": 0.88, "range": "0.05 eV, 6% of their mean size (0.05 eV without RPBE)"}, "clean": {"rev-vdW-DF2": 1.28, "r²SCAN+rVV10": 1.38, "optB88-vdW": 1.5, "RPBE": 1.65}}, "top_above_the_free_molecule_eV": {"covered": {"rev-vdW-DF2": -4.35, "r²SCAN+rVV10": -4.66, "optB88-vdW": -4.29, "RPBE": -0.83, "range": "3.83 eV, 108% of their mean size (0.37 eV without RPBE)", "signs": "agree"}, "clean": {"rev-vdW-DF2": -3.23, "r²SCAN+rVV10": -3.08, "optB88-vdW": -3.36, "RPBE": -0.55}}, "rise_of_the_top_from_the_clean_face_eV": {"rev-vdW-DF2": -1.12, "r²SCAN+rVV10": -1.58, "optB88-vdW": -0.93, "RPBE": -0.27, "range": "1.31 eV, 134% of their mean size (0.65 eV without RPBE)", "signs": "agree"}, "rates": {"about": "By transition-state theory, at kT/h over the highest in free energy of the top and the two sides, with no tunnelling, diffusion or count of equivalent paths. Where two fragments meet, a constant is per site, and is to be multiplied by both coverages. The adsorbate's atoms vibrate harmonically on a rigid slab, with imaginary modes and those under 50 cm⁻¹ raised to that, which understates the entropy of what is loosely bound. They leave out the layer's own vibrations and the entropy of its arrangements. The products apart have no energy here, so no rise to them is counted.", "°C": [200, 300, 400], "forward": {"rev-vdW-DF2_zero_point_change_to_the_top_eV": -0.22, "rev-vdW-DF2_prefactor_over_the_top_at_300_°C_per_s": "1.1e+13", "log10_rate_constant_per_s": {"rev-vdW-DF2": [6.4, 7.7, 8.6], "r²SCAN+rVV10": [5.9, 7.2, 8.2], "optB88-vdW": [5.9, 7.2, 8.2], "RPBE": [5.9, 7.2, 8.1], "range": [0.5, 0.5, 0.5], "range_without_RPBE": [0.5, 0.5, 0.4]}}, "from_the_gas": {"about": "Of an ideal gas that is trapped at every collision, and then either leaves or takes this step, on 15 sites a nm².", "collisions_per_site_and_s_at_10_Pa": [4300.0, 3900.0, 3600.0], "log10_chance_per_collision": {"rev-vdW-DF2": [0.0, 0.0, 0.0], "r²SCAN+rVV10": [0.0, 0.0, 0.0], "optB88-vdW": [0.0, 0.0, 0.0], "RPBE": [0.0, -0.3, -1.4], "range": [0.0, 0.3, 1.4], "range_without_RPBE": [0.0, 0.0, 0.0]}}}, "in_rev-vdW-DF2": {"apart": {"Ru(acac)2(CO)2*": "C to 1 Ru (×5); O to 1 Ru (×3)"}, "along_the_path": {"before": {"eV_against_the_top_on_the_structures_mesh": -0.82, "parting_C22–H23_Å": 1.11, "bonded": "C to 1 Ru (×5); O to 1 Ru (×3)"}, "top": {"eV_against_the_top_on_the_structures_mesh": 0.0, "parting_C22–H23_Å": 1.66, "bonded": "C to 1 Ru (×5); O to 1 Ru (×3); H to 2 Ru"}, "after": {"eV_against_the_top_on_the_structures_mesh": -0.7, "parting_C22–H23_Å": 3.53, "bonded": "C to 1 Ru (×5); O to 1 Ru (×3); H to 2 Ru"}}, "at_the_top": {"bonds_to_the_slab_Å": {"C6–Ru(l)": [2.18], "O7–Ru(l)": [2.04], "C8–Ru(l)": [2.34], "C10–Ru(l)": [2.11], "O15–Ru(l)": [2.18], "C20–Ru(l)": [2.13], "O21–Ru(l)": [2.17], "C22–Ru(l)": [2.0], "H23–Ru(l)": [1.92, 1.93]}, "own_bonds_Å": {"C2–C6": 1.51, "Ru1–O7": 2.19, "C6–O7": 1.4, "C6–C8": 1.45, "C8–C10": 1.46, "C10–C11": 1.52, "Ru1–O15": 2.08, "C10–O15": 1.39, "C16–C20": 1.52, "Ru1–O21": 2.09, "C20–O21": 1.42, "C20–C22": 1.5, "C22–C24": 1.41, "C24–C25": 1.5, "Ru1–O29": 2.08, "C24–O29": 1.3, "Ru1–C30": 1.84, "C30–O31": 1.16, "Ru1–C32": 1.86, "C32–O33": 1.16}, "bader_charge_e": -1.36, "bader_charges_e": {"Ru1": 1.31, "C2": 0.03, "C6": 0.4, "O7": -1.04, "C8": -0.14, "C10": 0.4, "C11": 0.02, "O15": -1.01, "C16": 0.02, "C20": 0.36, "O21": -1.02, "C22": -0.26, "C24": 0.71, "C25": 0.01, "O29": -1.05, "C30": 0.97, "O31": -1.1, "C32": 0.94, "O33": -1.11}, "work_function_eV": {"the_layer_alone": 5.03, "with_it": 4.75}, "moment_of_the_cell_μB": {"the_layer_alone": 4.89, "with_it": 0.13}, "wavenumbers_cm-1": "851i 52 61 62 77 81 89 95 102 120 134 140 160 169 171 185 193 200 224 225 234 247 254 267 276 305 326 365 378 396 421 436 453 462 474 487 497 512 520 522 555 563 586 590 614 633 644 671 672 788 809 822 841 859 927 938 949 987 988 997 1000 1008 1009 1047 1052 1110 1137 1199 1230 1311 1329 1335 1341 1345 1349 1389 1400 1408 1408 1409 1414 1423 1425 1427 1958 2024 2897 2901 2903 2928 2952 2953 2980 2995 3006 3009 3014 3035 3050", "sum_of_the_atoms_moments_without_their_signs_μB": {"about": "Some moments are opposed, so a change in the cell's moment may be one of their order.", "the_layer_alone": 4.9, "with_it": 3.8}, "structure_Å": "Ru1 0.00 0.00 6.40; C2 3.93 0.60 5.93; H3 4.11 1.61 5.51; H4 3.66 0.73 6.99; H5 4.86 0.01 5.88; C6 2.80 -0.08 5.18; O7 1.64 0.70 5.14; C8 2.70 -1.52 5.19; H9 3.60 -2.03 5.55; C10 1.50 -2.35 5.18; C11 1.51 -3.62 6.00; H12 2.46 -4.17 5.87; H13 0.68 -4.28 5.71; H14 1.40 -3.37 7.07; O15 0.26 -1.70 5.24; C16 -3.37 1.22 5.73; H17 -3.91 0.27 5.60; H18 -4.06 2.06 5.54; H19 -3.02 1.30 6.77; C20 -2.18 1.30 4.77; O21 -1.37 0.14 4.83; C22 -1.35 2.54 4.89; H23 -2.19 3.85 4.30; C24 -0.57 2.86 6.01; C25 0.00 4.23 6.22; H26 1.07 4.23 5.94; H27 -0.51 4.99 5.62; H28 -0.06 4.49 7.29; O29 -0.25 2.00 6.93; C30 -1.32 -0.71 7.47; O31 -2.13 -1.20 8.14; C32 1.19 -0.30 7.81; O33 1.87 -0.53 8.71; Ru(l) 3.44 -0.62 3.16; Ru(l) 1.40 1.10 3.15; Ru(l) 1.66 -2.75 3.12; Ru(l) -0.39 -1.03 3.28; Ru(l) -2.88 1.14 2.77; Ru(l) -0.97 3.10 3.01; Ru(l) -2.88 5.21 3.15"}}, "notes": ["Ru(acac)2(CO)2* is bound differently on the clean face (O to 1 Al (×4); C to 1 Al), so the two faces' values are of unlike states.", "Ru(acac)2(CO)2* is taken as it lands from the gas, with no full bond from its Ru to the slab. A form with one may be much lower, and may be the one in which it lands on another face."], "doubts": ["Some of these results are doubtful; see the notes after them."], "notes_on_the_results": {"doubts": ["Ru(acac)2(CO)2* has a moment in r²SCAN+rVV10 that differs from rev-vdW-DF2's by over 2 μB, so that energy may include the slab's own magnetism.", "Ru(acac)2(CO)2* had the program's warning on its electronic state: unconfirmed state.", "The top had the program's warning on its electronic state: changed order, unconfirmed state.", "The layer alone has a moment in r²SCAN+rVV10 and RPBE that differs from rev-vdW-DF2's by over 2 μB, so that energy may include the slab's own magnetism."]}, "run_times": ["a search for a fragment's layers with the learned potential PET-MAD (164 atoms): 3,886 s on 16 vCPUs (AMD EPYC).", "anneals by molecular dynamics, and relaxations with a learned potential, and not DFT (162 atoms): 92 s on one shared H100.", "relaxations with a learned potential, and not DFT (162 atoms): 1 s on one shared H100.", "rev-vdW-DF2 relaxation of a slab in our DFT code, 3 runs (162 atoms): 983 to 1,100 s each on 16 vCPUs (AMD EPYC, Intel Xeon).", "rev-vdW-DF2 single point on a slab in our DFT code, with a search for lower electronic states, 3 runs (162 to 195 atoms): 1,925 to 6,547 s each on 32 vCPUs (AMD EPYC, Intel Xeon).", "a search for a fragment's poses with the learned potential PET-MAD (195 atoms): 4,023 s on 16 vCPUs (AMD EPYC).", "a search for a step's saddles with the learned potential PET-MAD (195 atoms): 1,816 s on 16 vCPUs (Intel Xeon).", "rev-vdW-DF2 search for a saddle and its ends in our DFT code, with the learned potential PET-MAD choosing the steps (195 atoms): 13,096 s on 16 vCPUs (Intel Xeon).", "r²SCAN+rVV10 single point on a slab in our DFT code, with a search for lower electronic states, 2 runs (162 to 195 atoms): 793 to 837 s each on 32 vCPUs (AMD EPYC).", "optB88-vdW single point on a slab in our DFT code, with a search for lower electronic states, 2 runs (162 to 195 atoms): 394 to 2,536 s each on 32 vCPUs (AMD EPYC, Intel Xeon).", "RPBE single point on a slab in our DFT code, with a search for lower electronic states, 2 runs (162 to 195 atoms): 288 to 357 s each on 32 vCPUs (AMD EPYC).", "rev-vdW-DF2 single point on a slab in our DFT code, with a search for lower electronic states (162 atoms): 804 s on 16 vCPUs (Intel Xeon).", "rev-vdW-DF2 force constants of an adsorbate by finite differences in our DFT code, 6 runs (195 atoms): 2,988 to 9,434 s each on 16 vCPUs (AMD EPYC, Intel Xeon)."]}